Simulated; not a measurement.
{"formula": "NaNpO2(CO3)", "space_group": "Pmn2_1", "property": "surface energy and band edges", "of": {"face": "(1 1 0)", "termination": "O, with half a plane of Np2O4 at 0.80 Å, C at 1.17 Å, O at 1.52 Å and O at 2.11 Å beneath it as cut"}, "method": {"name": "r²SCAN on a slab", "program": "dft", "known_error": "Magnets with a gap are untested, and on ten faces of other crystals ionisation energies were on average 0.8 eV too low in r²SCAN and 0.4 eV off in HSE06, and up to 1.7 and 1.1 too low."}, "notes": ["The slab was started in the crystal's magnetic order, and no other was tried at the face.", "Its f electrons can settle in other orbitals than the crystal's, which isn't checked directly. In our tests that moved a metal's surface energy by about 0.1 J/m², and made an oxide's far too high.", "The band edges are the crystal's own, and leave out the face's states in the gap.", "The moments are sizes, for each element's outermost atoms, however deep those lie. Each is within a sphere whose radius is about 0.4 of its atom's shortest bond, so a change in that bond at the face changes the value by that alone.", "The cut isn't flat, but goes round some atoms.", "The cut breaks 8.6 Na–O (2.35 to 2.84 Å) and 8.6 Np–O (2.49 to 2.60 Å) bonds per nm², for the two new faces together.", "The slab's atoms weren't shaken in DFT, so any distortion that orders the orbitals at the face may have been missed. In our tests with a U on six faces whose ions have a choice of orbitals, shaking lowered two surface energies, by 12 and 23%.", "The slab is bare and stoichiometric. A learned potential (PET-OMat) chose its cut and starting positions, from which r²SCAN relaxed it, with its middle held. A reconstruction may have been missed.", "The remaining notes are on the crystal's structure and ground state.", "A partly filled 5f shell has several states in r²SCAN, and a calculation can end in one that is up to 0.1 eV per atom above the lowest, with another gap and another ranking of the magnetic orders.", "The ground state's moments on neptunium are the spins alone, without the orbital moments that spin–orbit coupling brings. The real moments on neptunium, and their order, may be quite different, or they may vanish.", "r²SCAN puts the filled 5f levels of neptunium too high and the empty ones too low, so the real gap may be much wider than r²SCAN's, as it was by 1.5 to 2 eV in our tests of three dioxides.", "r²SCAN can choose the wrong magnetic order, or give one to a crystal that really has none."], "caution": "The crystal's structure or ground state is in some doubt; see the notes after the results.", "values": {"surface_energy_J_per_m2": 0.54, "ionisation_energy_eV": 5.24, "electron_affinity_eV": 3.5, "gap_at_face_eV": 1.62, "filled_surface_states_above_valence_top_eV": 0.12, "tensile_surface_stress_averaged_over_directions_N_per_m": 0.6, "outer_atoms_move_out_from_slab_middle_A": {"O": -0.02}, "moment_within_spheres_of_topmost_atoms_μB": {"Np": 1.53}, "their_moment_within_spheres_in_the_crystal_μB": {"Np": 1.56}}, "structure": {"cell": {"a": 4.89, "b": 4.385, "c": 10.602}, "sites": [["Na", "2a", 0, 0.2786, 0], ["Np", "2a", 0, 0.7662, 0.2551], ["C", "2a", 0, 0.85, 0.7518], ["O", "2a", 0, 0.1387, 0.7801], ["O", "2a", 0, 0.742, 0.4267], ["O", "2a", 0, 0.7802, 0.0819], ["O", "4b", 0.2322, 0.723, 0.7382]], "relaxed_in": "r²SCAN", "starting_structure": "a calculated one from the Materials Project", "slab": {"atoms": 96, "thickness_A": 19.6, "surface_cell": {"a": 6.57, "b": 10.6, "gamma": 90.0}}}, "ground_state": {"method": "r²SCAN", "program": "dft", "energy_above_hull_meV_per_atom": 0, "magnetic_order": "ferromagnetic", "kind_of_order_is_decided_in_this_method": false}, "notes_on_the_results": {"notes": ["A calculation of the band edges in HSE06 failed.", "The values leave out spin–orbit coupling, which takes the crystal's gap from 1.74 to 1.69 eV, and can move both band edges.", "Another cut of this face gives 0.59 J/m².", "The remaining notes are on the crystal's structure and ground state.", "The magnetic order is undecided, since the lowest states are too close to rank with confidence."]}, "run_times": {"this_property": ["The learned potential PET-OMat, first guess at the structure, which DFT may not use (16 atoms): 8 s on 4 vCPUs (AMD EPYC).", "The learned potential PET-OMat, screening and relaxations of candidate slabs, 5 runs (at most 96 atoms): from 91 s (1 face) to 7.7 min (13 faces) on 16 vCPUs (AMD EPYC), summing to 15 min.", "r²SCAN single point, 12 runs (spin-polarised): from 33 s (32 atoms, 48 k-points) to 36 min (96 atoms, 8 k-points, cell with vacuum) on 16 vCPUs, summing to 2.0 h.", "r²SCAN single point, 3 runs (16 atoms, spin-polarised): from 77 s (64 k-points) to 2.1 min (72 k-points) on 4 vCPUs (Intel Xeon), summing to 5.3 min.", "r²SCAN single point, 5 runs (spin-polarised, cell with vacuum): from 13 min (64 atoms, 8 k-points) to 2.7 h (96 atoms, 45 k-points) on 32 vCPUs, summing to 6.6 h.", "r²SCAN relaxation in a fixed cell, 6 runs (spin-polarised, cell with vacuum): from 6.2 min (48 atoms, 8 k-points, 8 steps) to 3.0 h (64 atoms, 6 k-points, 46 steps) on 16 vCPUs, summing to 6.1 h.", "r²SCAN single point with band energies, 2 runs (spin-polarised, cell with vacuum): 18 min (80 atoms, 18 k-points, bands at 18 k-points) and 31 min (96 atoms, 8 k-points, bands at 14 k-points) on 16 vCPUs.", "r²SCAN single point with band energies (16 atoms, 36 k-points, bands at 1 k-point, spin-polarised): 56 s on 4 vCPUs (Intel Xeon).", "r²SCAN single point with band energies (96 atoms, 8 k-points, bands at 14 k-points, spin-polarised, cell with vacuum): 22 min on 32 vCPUs (AMD EPYC).", "HSE06 single point with band energies, 2 runs (16 atoms, 36 k-points, bands at 1 k-point, spin-polarised): 2.6 to 3.7 min each on 16 vCPUs (Intel Xeon).", "PBEsol+U single point, 2 runs (16 atoms, 18 k-points, spin-polarised): 14 to 37 s each on 4 vCPUs (AMD EPYC).", "PBEsol+U search for the lowest filling of the orbitals (16 atoms, 18 k-points, spin-polarised, light settings): 80 s on 4 vCPUs (AMD EPYC).", "HSE06 single point (48 atoms, 8 k-points, spin-polarised, cell with vacuum): 91 min on 16 vCPUs (Intel Xeon).", "HSE06 single point, with its SCF unconverged (64 atoms, 4 k-points, spin-polarised, cell with vacuum): 26 min on 16 vCPUs (Intel Xeon).", "HSE06 single point, unfinished, 2 runs (64 atoms, 4 k-points, spin-polarised, cell with vacuum): 5.0 h each on 16 vCPUs (Intel Xeon).", "r²SCAN single point, with its SCF unconverged, 2 runs (96 atoms, 8 k-points, spin-polarised, cell with vacuum): 26 to 27 min each on 16 vCPUs (Intel Xeon).", "r²SCAN single point, with its SCF unconverged, 3 runs (96 atoms, 45 k-points, spin-polarised, cell with vacuum): 55 min to 2.1 h each on 32 vCPUs (AMD EPYC), summing to 4.1 h.", "r²SCAN single point, out of memory, 2 runs (96 atoms, 45 k-points, spin-polarised, cell with vacuum): 1 to 2 s each on 32 vCPUs (AMD EPYC).", "Together these used 708 vCPU-hours.", "These runs were for 7 cuts of its faces together."]}}